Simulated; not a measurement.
{"title": "On bare α-Al₂O₃(0001), one Al atom takes 3 Cl and then 1 NH₃", "sort": "ligand addition", "process": "A model of a step in thermal atomic layer etching. Materials and reagents are varied systematically, so this pair needn't be a known or workable etch.", "surface": "bare α-Al₂O₃(0001). The reacting atom is one of the top Al atoms, chosen for its low coordination. It starts with 3 O as neighbours.", "notation": "Each energy is that of its equation's right side less the left, so it's negative where energy is released. What isn't in square brackets is a gas.", "series": [{"series": "On oxides, a metal atom takes 3 Cl and then 1 NH₃", "what_changes": "the surface", "here": "bare α-Al₂O₃(0001)"}, {"series": "On bare α-Al₂O₃(0001), one Al atom takes 3 Cl and then 1 of a neutral base", "what_changes": "the ligand", "here": "NH₃"}, {"series": "On bare α-Al₂O₃(0001), one Al atom takes 3 Cl and then one NH₃ after another", "what_changes": "their number", "here": 1}], "method": {"slab": "The slab was cut from the bulk crystal, with 4 Al–O₃–Al layers, of which the lowest is held. Its back is bare and relaxed. For this record DFT relaxed all but the 35 held atoms of the slab's 140 (Al₅₆O₈₄), in a periodic cell of 12.58 by 12.58 Å at 120° (1.37 nm²) that is 27.5 Å high.", "dft": "Plane-wave PAW DFT in our DFT code, with a cutoff of 570 eV (around which the plane waves fade out), the Γ point alone, Gaussian smearing of 0.02 eV and a dipole correction. Each gas is one molecule in a box, at the same cutoff. Structures were converged on r²SCAN+rVV10's own forces, to 0.03 eV/Å unless a doubt says otherwise, by our optimiser, in which a learned potential only chooses the next point. Each energy is then a single point with a search for lower electronic states, magnetic ones included. The values in HSE06-D3(BJ), rev-vdW-DF2, RPBE and ωB97M-V are such single points on r²SCAN+rVV10's structures, and not those methods' own minima or saddles. RPBE has no dispersion term, so can put a state that dispersion binds, as it does a large adsorbed molecule, far too high.", "search": "Each changed surface was searched with the potential PET-MAD-S 1.6, learned from r²SCAN without spin, with D3(BJ) added, in 480 to 816 relaxations from random starts, short hot dynamics, ligands placed anew, hops of anions and hops of protons. Only forms in which every ligand is whole and bonded to the reacting atom, and no other metal atom has moved by over 1.6 Å, were counted. Those counts include a deeper search, from new starts and with more moves of anions, for the surface with 3 Cl on its Al atom and 3 H on its O atoms, the surface with 3 Cl and 1 NH₃ on its Al atom and 3 H on its O atoms and the surface without its Al atom and with 3 H in its place. Some of its starts had the Cl and OH where other ligands' searches had put them. The vacancy was also searched without the limit on moves, which gained 0.1 eV at most. Molecules' shapes and spins were searched with the learned potential OrbMol-v2. DFT relaxed the lowest one or few of each, and its own lowest is given. A lower form may exist.", "crystal": "The bulk crystal is Al₂O₃ in the space group R-3c, relaxed in r²SCAN+rVV10, with a 5×5×5 mesh of k-points."}, "known_errors": ["This sort of step hasn't been checked against measurements on surfaces.", "A search with twice the effort and another seed led DFT to a form of one of the changed surfaces over 0.1 eV lower in 11 of 46 repeated cases (by up to 1.33 eV). Those repeats were made without any deeper search. On halides, slabs with 1.5 to 2.1 times the atoms changed 12 cases' energies by 0.076 eV on average (2.1% of their mean size), and by at most 0.22. VASP, on the same structures and where it found the same total moments, changed 26 cases' energies by 0.035 eV on average (1.3% of their mean size), and by at most 0.18. A finer k-mesh changed 24 cases' energies by 0.007 eV on average (0.2% of their mean size), and by at most 0.08.", "With two or more ligands on the atom, one search alone can miss a far lower form. ", "Molecules and crystals passed our check of the changes between like cases, against measured or tabulated enthalpies, which include the vibrations that these energies lack. r²SCAN+rVV10's mean errors, with their shares of the enthalpies' mean size, were 0.17 eV (5%) for 19 sublimations of halides, 0.10 eV (9%) for 13 gaseous dimers and adducts, 0.31 eV (33%) for 9 gas reactions that each exchange two to four F for Cl (half of it from InF₃ alone) and 0.33 eV (35%) for 4 reactions that form gaseous acetylacetonates. In the first two groups its values mostly lie above the enthalpies. On r²SCAN+rVV10's structures the four shares were 4, 8, 50 and 52% in HSE06-D3(BJ); 11, 10, 39 and 46% in rev-vdW-DF2; 43, 42, 41 and 53% in RPBE; 4, 5, 35 and 24% in ωB97M-V.", "Energies are electronic ones, extrapolated to no smearing, with no zero-point, thermal or entropy terms and no spin–orbit coupling. They hold for this slab and coverage, and the slab's size wasn't varied for this case.", "These are differences between minima. No barrier was calculated, nor any decomposition of the ligands, and each gas is the one written molecule, though some would condense or form larger ones."], "values": [{"quantity": "energy to take up the last ligand", "definition": "[the surface with 3 Cl on its Al atom and 3 H on its O atoms] + NH₃ → [the surface with 3 Cl and 1 NH₃ on its Al atom and 3 H on its O atoms]", "eV": {"r²SCAN+rVV10": 1.04, "HSE06-D3(BJ)": 1.02, "rev-vdW-DF2": 1.03, "RPBE": 1.35, "ωB97M-V": 1.09}, "agreement": "The 4 methods with dispersion agree on the sign, and span 0.07 eV, or 7% of r²SCAN+rVV10's value. RPBE, without dispersion, has the same sign as r²SCAN+rVV10."}, {"quantity": "energy for the atom to leave with its ligands", "definition": "[the surface with 3 Cl and 1 NH₃ on its Al atom and 3 H on its O atoms] → [the surface without its Al atom and with 3 H in its place] + AlCl₃(NH₃)", "eV": {"r²SCAN+rVV10": 2.89, "HSE06-D3(BJ)": 3.12, "rev-vdW-DF2": 2.65, "RPBE": 1.39, "ωB97M-V": 2.86}, "agreement": "The 4 methods with dispersion agree on the sign, and span 0.47 eV, or 16% of r²SCAN+rVV10's value. RPBE, without dispersion, has the same sign as r²SCAN+rVV10."}, {"quantity": "energy of the whole removal from this site", "definition": "[the starting surface] + 3 HCl + NH₃ → [the surface without its Al atom and with 3 H in its place] + AlCl₃(NH₃)", "eV": {"r²SCAN+rVV10": -3.11, "HSE06-D3(BJ)": -2.9, "rev-vdW-DF2": -2.78, "RPBE": -2.59, "ωB97M-V": -2.91}, "agreement": "The 4 methods with dispersion agree on the sign, and span 0.33 eV, or 11% of r²SCAN+rVV10's value. RPBE, without dispersion, has the same sign as r²SCAN+rVV10."}, {"quantity": "energy of the whole removal from the bulk crystal", "definition": "[one Al atom's share of the bulk crystal] + 3 HCl + NH₃ → AlCl₃(NH₃) + 1.5 H₂O", "eV": {"r²SCAN+rVV10": -0.18, "HSE06-D3(BJ)": -0.14, "rev-vdW-DF2": -0.21, "RPBE": -0.89, "ωB97M-V": -0.08}, "agreement": "The 4 methods with dispersion agree on the sign, and span 0.13 eV, or 72% of r²SCAN+rVV10's value. RPBE, without dispersion, has the same sign as r²SCAN+rVV10."}], "notes": ["With 3 Cl, the Al atom has moved 5.6 Å from its site.", "In the search for the surface with 3 Cl and 1 NH₃ on its Al atom and 3 H on its O atoms, the learned potential met a form 2.72 eV below its own lowest, in which a ligand was no longer bonded to the reacting atom, and which DFT didn't calculate. That form was passed over, so the state may be metastable.", "With 3 Cl and 1 NH₃, the Al atom has moved 4.6 Å from its site, and is already partly removed.", "In r²SCAN+rVV10 the last NH₃'s uptake costs energy. Only forms that hold it on this Al atom were counted, so that state may be a forced one, whose energy includes the cost of opening the site, or a lower form was missed. The bonds that tie the atom to the surface fall from 3 to 1."], "states": {"about": "All of these are r²SCAN+rVV10's, unless a key names another method. An atom's number is its place in the cell, and a bonded neighbour is any atom within about 1.3 times the sum of the covalent radii. A slab's gap and edges are those of the whole thin slab at its k-points, surface states and underside included, so they aren't the material's own. Where a molecule has no bound empty level, its LUMO is a state of its box. The dipole is the whole cell's, and is positive where its positive end is on top. Numbers differ from state to state. Positions are those of the reacting atom, its ligands and their bonded neighbours, or of the atoms around a vacancy, with the vacuum along +z.", "each": [{"state": "the starting surface", "formula": "Al₅₆O₈₄", "bonded_neighbours_Å": {"Al139": "O130 1.69, O126 1.69, O118 1.69"}, "bonds_that_tie_it_to_the_surface_Å": {"Al139": [1.69, 1.69, 1.69]}, "bader_charges_e": {"Al139": 2.55}, "gap_eV": {"r²SCAN+rVV10": 5.37, "HSE06-D3(BJ)": 6.18}, "band_edges_from_the_vacuum_eV": {"r²SCAN+rVV10": {"highest_filled": -6.65, "lowest_empty": -1.28}, "HSE06-D3(BJ)": {"highest_filled": -7.37, "lowest_empty": -1.19}}, "dipole_e_Å": 0.01, "positions_Å": "O118 10.56 3.56 12.62; O126 8.71 5.81 12.62; O130 7.69 3.08 12.62; Al139 8.98 4.15 12.76"}, {"state": "the surface with 3 Cl on its Al atom and 3 H on its O atoms", "formula": "Al₅₆H₃O₈₄Cl₃", "other_starts_relaxed_by_dft_lie_higher_by_eV": [0.71, 1.08], "bonded_neighbours_Å": {"Al139": "O129 1.87, O115 1.88, O122 1.88, Cl144 2.38, Cl143 2.39, Cl146 2.40", "H141": "O130 0.97", "H142": "O118 0.96", "H145": "O126 0.96"}, "bonds_that_tie_it_to_the_surface_Å": {"Al139": [1.87, 1.88, 1.88]}, "ligands'_bonds_to_metal_atoms_Å": ["Cl: Cl143–Al138 2.25, Cl143–Al139 2.39", "Cl: Cl144–Al136 2.25, Cl144–Al139 2.38", "Cl: Cl146–Al135 2.25, Cl146–Al139 2.40"], "rise_from_its_starting_place_Å": 1.1, "bader_charges_e": {"Al139": 2.55, "Cl143": -0.84, "Cl144": -0.84, "Cl146": -0.84, "sum over the ligands": -2.52}, "gap_eV": {"r²SCAN+rVV10": 5.41, "HSE06-D3(BJ)": 6.24}, "dipole_e_Å": -0.27}, {"state": "the surface with 3 Cl and 1 NH₃ on its Al atom and 3 H on its O atoms", "formula": "Al₅₆NH₆O₈₄Cl₃", "other_starts_relaxed_by_dft_lie_higher_by_eV": [0.06], "bonded_neighbours_Å": {"Al139": "O123 1.80, N147 1.96, Cl142 2.16, Cl145 2.39, Cl144 2.53", "H141": "O118 0.96", "H143": "O126 0.97", "H146": "O130 0.96"}, "bonds_that_tie_it_to_the_surface_Å": {"Al139": [1.8]}, "ligands'_bonds_to_metal_atoms_Å": ["Cl: Cl142–Al139 2.16", "Cl: Cl144–Al136 2.21, Cl144–Al139 2.53", "Cl: Cl145–Al137 2.24, Cl145–Al139 2.39", "NH₃: N147–Al139 1.96"], "rise_from_its_starting_place_Å": 2.0, "bader_charges_e": {"Al139": 2.51, "Cl142": -0.81, "Cl144": -0.85, "Cl145": -0.85, "N147": -1.35, "sum over the ligands": -2.5}, "gap_eV": {"r²SCAN+rVV10": 5.32, "HSE06-D3(BJ)": 6.16}, "band_edges_from_the_vacuum_eV": {"r²SCAN+rVV10": {"highest_filled": -6.71, "lowest_empty": -1.39}, "HSE06-D3(BJ)": {"highest_filled": -7.49, "lowest_empty": -1.32}}, "dipole_e_Å": -0.12, "positions_Å": "O118 10.49 3.58 12.59; O123 5.01 2.61 13.06; O126 8.71 5.80 12.59; O130 7.63 3.13 12.52; Al136 5.39 0.84 13.23; Al137 4.49 5.75 13.05; Al139 4.97 3.18 14.77; H141 10.69 3.29 13.48; Cl142 6.94 3.43 15.61; H143 8.95 4.87 12.71; Cl144 5.19 0.75 15.43; Cl145 4.52 5.47 15.27; H146 7.53 3.29 13.47; N147 3.07 2.85 15.15; H148 2.73 2.32 14.31; H149 2.53 3.71 15.17; H150 2.87 2.30 15.98"}, {"state": "NH₃", "formula": "NH₃", "bader_charges_e": {"N1": -1.05}}, {"state": "the surface without its Al atom and with 3 H in its place", "formula": "Al₅₅H₃O₈₄", "bonded_neighbours_Å": {"H140": "O130 0.96", "H141": "O126 0.97", "H142": "O118 0.96", "O130": "H140 0.96, Al111 1.80, Al102 1.89", "O118": "H142 0.96, Al107 1.80, Al104 1.89", "O126": "H141 0.97, Al112 1.79, Al105 1.86"}, "gap_eV": {"r²SCAN+rVV10": 5.38, "HSE06-D3(BJ)": 6.21}, "dipole_e_Å": 0.02, "positions_Å": "O118 10.51 3.57 12.57; O126 8.73 5.80 12.60; O130 7.70 3.14 12.57; H140 7.38 3.18 13.48; H141 8.92 4.85 12.69; H142 10.59 3.30 13.48"}, {"state": "AlCl₃(NH₃)", "formula": "AlNH₃Cl₃", "bonded_neighbours_Å": {"Al1": "N5 1.99, Cl2 2.11, Cl4 2.11, Cl3 2.11"}, "bader_charges_e": {"Al1": 2.48, "Cl2": -0.84, "Cl3": -0.84, "Cl4": -0.84, "N5": -1.25}, "homo_lumo_gap_eV": {"r²SCAN+rVV10": 6.36, "HSE06-D3(BJ)": 6.68}, "positions_Å": "Al1 8.80 8.39 8.03; Cl2 8.71 9.67 9.71; Cl3 9.18 6.35 8.43; Cl4 9.70 9.18 6.30; N5 6.89 8.33 7.49; H6 6.55 9.25 7.23; H7 6.30 7.99 8.25; H8 6.75 7.71 6.69"}, {"state": "HCl", "formula": "HCl", "bonded_neighbours_Å": {"H1": "Cl2 1.28"}, "bader_charges_e": {"H1": 0.29, "Cl2": -0.29}}, {"state": "H₂O", "formula": "H₂O", "bonded_neighbours_Å": {"H1": "O2 0.96"}, "bader_charges_e": {"H1": 0.57, "O2": -1.14}}]}, "run_times": ["r²SCAN+rVV10 relaxation in our DFT code, with the learned potential PET-MAD choosing the steps, 8 runs (140 to 150 atoms): 36 to 141 s each on 16 vCPUs (AMD EPYC, Intel Xeon).", "r²SCAN+rVV10 single point in our DFT code, with a search for lower electronic states, 8 runs (140 to 150 atoms): 47 to 213 s each on 16 vCPUs (AMD EPYC, Intel Xeon, Intel Xeon 6975P-C).", "search for low forms with the learned potential PET-MAD and D3(BJ), 21 runs (142 to 170 atoms): 1,371 to 8,160 s each on 16 vCPUs (AMD EPYC, Intel Xeon).", "search for low forms with the learned potential PET-MAD and D3(BJ) (140 atoms): 2,277 s on 32 vCPUs (Intel Xeon).", "rev-vdW-DF2 single point in our DFT code, with a search for lower electronic states, 5 runs (140 to 150 atoms): 32 to 64 s each on 16 vCPUs (AMD EPYC, Intel Xeon).", "RPBE single point in our DFT code, with a search for lower electronic states, 5 runs (140 to 150 atoms): 20 to 45 s each on 16 vCPUs (AMD EPYC, Intel Xeon).", "HSE06-D3(BJ) single point in our DFT code, with a search for lower electronic states, 3 runs (140 to 142 atoms): 14 to 16 s each on one H200.", "ωB97M-V single point in our DFT code, with a search for lower electronic states, 2 runs (140 to 142 atoms): 20 to 26 s each on one H200.", "HSE06-D3(BJ) single point in our DFT code, with a search for lower electronic states, 2 runs (146 to 150 atoms): 258 to 400 s each on 16 vCPUs (AMD EPYC, Intel Xeon).", "ωB97M-V single point in our DFT code, with a search for lower electronic states, 2 runs (146 to 150 atoms): 567 to 1,210 s each on 16 vCPUs (AMD EPYC, Intel Xeon).", "search for a molecule's low forms with the learned potential OrbMol-v2, 4 runs (2 to 8 atoms): 8 to 23 s each on 8 vCPUs (AMD EPYC).", "r²SCAN+rVV10 relaxation of a molecule in our DFT code, with the learned potential OrbMol-v2 choosing the steps, 4 runs (2 to 8 atoms): 13 to 23 s each on 16 vCPUs (AMD EPYC, Intel Xeon).", "r²SCAN+rVV10 single point of a molecule in our DFT code, with a search for lower electronic states, 4 runs (2 to 8 atoms): 32 to 38 s each on 8 vCPUs (AMD EPYC).", "rev-vdW-DF2 single point of a molecule in our DFT code, with a search for lower electronic states, 4 runs (2 to 8 atoms): 18 to 26 s each on 8 vCPUs (AMD EPYC).", "RPBE single point of a molecule in our DFT code, with a search for lower electronic states, 4 runs (2 to 8 atoms): 9 to 18 s each on 8 vCPUs (AMD EPYC, Intel Xeon).", "HSE06-D3(BJ) single point of a molecule in our DFT code, with a search for lower electronic states, 4 runs (2 to 8 atoms): 17 to 42 s each on 8 vCPUs (AMD EPYC, Intel Xeon).", "ωB97M-V single point of a molecule in our DFT code, with a search for lower electronic states, 4 runs (2 to 8 atoms): 60 to 158 s each on 8 vCPUs (AMD EPYC, Intel Xeon).", "ωB97M-V single point in our DFT code, with a search for lower electronic states (142 atoms): 30 s on one H100.", "r²SCAN+rVV10 single point of the bulk crystal in our DFT code, with a search for lower electronic states (10 atoms): 4 s on 16 vCPUs (AMD EPYC).", "rev-vdW-DF2 single point of the bulk crystal in our DFT code, with a search for lower electronic states (10 atoms): 5 s on 16 vCPUs (AMD EPYC).", "RPBE single point of the bulk crystal in our DFT code, with a search for lower electronic states (10 atoms): 4 s on 16 vCPUs (AMD EPYC).", "HSE06-D3(BJ) single point of the bulk crystal in our DFT code, with a search for lower electronic states (10 atoms): 13 s on one H200.", "ωB97M-V single point of the bulk crystal in our DFT code, with a search for lower electronic states (10 atoms): 15 s on one H200."]}